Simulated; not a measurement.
{"formula": "Ba3Gd4O9", "space_group": "R3", "property": "band gap", "method": {"name": "HSE06, without phonons or spin–orbit coupling", "program": "dft"}, "notes": ["HSE06 with spin–orbit coupling isn't set up here for magnets.", "The remaining notes are on the crystal's structure and ground state.", "r²SCAN can choose the wrong magnetic order, or give one to a crystal that really has none."], "caution": "The crystal's structure or ground state is in some doubt; see the notes after the results.", "structure": {"cell": {"a": 6.165, "c": 25.827}, "sites": [["Ba", "3a", 0, 0, 0], ["Ba", "3a", 0, 0, 0.1676], ["Ba", "3a", 0, 0, 0.5785], ["Gd", "3a", 0, 0, 0.3024], ["Gd", "3a", 0, 0, 0.4282], ["Gd", "3a", 0, 0, 0.7397], ["Gd", "3a", 0, 0, 0.8661], ["O", "9b", 0.0151, 0.4304, 0.0289], ["O", "9b", 0.0939, 0.759, 0.9174], ["O", "9b", 0.1023, 0.3449, 0.4747]], "relaxed_in": "r²SCAN", "starting_structure": "a calculated one from the Open Quantum Materials Database"}, "values": {"band_gap_eV": 4.58, "gap_type": "direct", "valence_top_at": "Γ", "conduction_bottom_at": "Γ", "least_direct_gap_eV": 4.58, "band_gap_with_spin_orbit_eV": null}, "ground_state": {"method": "r²SCAN", "program": "dft", "energy_above_hull_meV_per_atom": 33, "band_gap_eV": 3.5, "magnetic_order": "ferrimagnetic", "kind_of_order_is_decided_in_this_method": false}, "notes_on_the_results": {"notes": ["Both edges belong to the spin of the negative moments.", "The remaining notes are on the crystal's structure and ground state.", "The magnetic order is undecided, since the lowest states are too close to rank with confidence. Its opposed Gd moments are equal, as in an antiferromagnet, and it counts as ferrimagnetic only because no symmetry relates their sites."], "on_the_method": {"known_error": "In our tests on crystals other than halides to which it gave 4 to 6 eV, HSE06 missed 14 measured band gaps by 0.4 eV on average, nearly always too narrow, and 28 edges of absorption by as much, either way."}}, "run_times": {"this_property": ["HSE06 single point with band energies (16 atoms, 25 k-points, bands at 3 k-points, spin-polarised): 3.1 min on 16 vCPUs (AMD EPYC)."]}}